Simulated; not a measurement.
{"reaction": "[MoO₂(H₃SiO₄)(OH)(H₂O)₂] + H₄SiO₄ ⇌ [MoO₂(H₃SiO₄)₂(H₂O)₂] + H₂O", "what": "Exchange of hydroxide, oxide or water for H₄SiO₄, to give Mo(VI) with 2 × silicate, at a net charge of 0", "ligand": {"name": "silicate", "as_a_neutral_molecule": "H₄SiO₄", "SMILES_without_its_movable_protons,_and_with_its_donors_numbered": "[O-:1][Si]([O-:2])([O-:3])[O-:4]"}, "about": "An equilibrium in water at 25 °C and infinite dilution, of the sort that decides what wet etches, cleans and polishes dissolve and keep in solution. A complex here has one central atom, and is given in its lowest form found, with whatever number of bound waters that has. Ions and ligands are crossed to fill series, so many of these species would really precipitate, polymerise or react further, or form too slowly to be seen, and none of that is considered.", "series": ["Exchange of hydroxide, oxide or water for H₄SiO₄, to give M(VI) with 2 × silicate, at a net charge of 0", "Exchange of hydroxide, oxide or water for L, with a charge of 0, to give Mo(VI) with 2 × L, at a net charge of 0", "Exchange of hydroxide, oxide or water for H₄SiO₄, to give Mo(VI) with n × silicate, at a net charge of 0", "Exchange of hydroxide, oxide or water for H₄SiO₄, to give Mo(VI) with 2 × silicate, at a net charge of q"], "method": {"solvent": "There are two models of the water, both inside a continuum. The fuller one gives each solute 12 explicit outer waters, beyond any that are bound to its centre. The other has no outer waters. The continuum has no hydrogen bonds, and hydrates small or highly charged ions too weakly, so without outer waters a reaction that neutralises charge is often too favourable by many powers of ten.", "structures": "The learned potential OrbMol-v2, with a cheap continuum and corrections from DFT, searched the number of bound waters, the donors, the protons' places, the shape and the conformation. The lowest forms were then relaxed in B3LYP-D4 by PySCF, in C-PCM water with SMD's radii, with def2-SVP on H to F, def2-TZVP on heavier atoms (less the main groups' f functions), and diffuse functions on N, chalcogens and halogens. They were ranked by their free energy in ωB97M-V, the main method, less 8 kJ/mol for each bound water, which is our estimate of its gain from outer waters. The lowest was given outer waters, as were any close second and any likely form with one or two more bound waters, which may last only among outer ones. The lowest of those was then taken, by that method and the potential's vibrations, or by DFT's own where those were in doubt. It's used in every method. The model with no outer waters uses the form from which that cluster was begun, which needn't be its own lowest. Except under its clusters, a species is described below as it is with no outer waters.", "outer_waters": "The learned potential searched about 250 arrangements of the outer waters on that form, and B3LYP-D4 relaxed the whole of the likeliest cluster in which the solute keeps its protons and ligands. Its vibrations are from one-sided differences of DFT's forces, less the potential's estimate of their anharmonic error. A solute X has the chemical potential of X(H₂O)₁₂, less that of (H₂O)₁₂ at a twelfth of the liquid's concentration. One minimum so stands for the liquid's many arrangements. Bound waters may come off as it relaxes, which leaves more than 12 outer ones, and those further ones are subtracted at water's own chemical potential. The solute's conformation isn't searched again among the waters, so it may keep an inner hydrogen bond that they would really open. A free ligand, or an ion with only water's ligands, usually has the mean of two or three independent searches. Any CCSD(T) value with outer waters is ωB97M-V's, plus what CCSD(T) changes in the reaction without them, in which each proton is for this counted as H₃O⁺ less H₂O. There is none if a species has another form among the waters.", "free_energies": "All methods share the terms for nuclear motion: a rigid rotor with B3LYP-D4's unscaled harmonic vibrations, from differences of its forces, with Grimme's free-rotor entropy for modes under about 100 cm⁻¹. Small imaginary wavenumbers, which waters' nearly free turns often give, count as real. The terms include the spin's multiplicity and the symmetry number, which for a complex and its clusters is that of its donors on the nearest ideal polyhedron, halved if it's chiral and its ligand isn't. A linear complex has the whole molecule's, if that is larger. Other forms, conformers and orbital degeneracy aren't counted. Solutes are at 1 mol/L, and water is the pure liquid.", "stand_ins": "So it searched again, with a closed-shell element standing in for the centre, for the outer waters of [MoO₂(H₃SiO₄)(OH)(H₂O)₂], and for the outer waters of [MoO₂(H₃SiO₄)₂(H₂O)₂]. DFT relaxed both results with the real element, and the second was taken if it was clearly lower or a new form.", "energies": "Final energies are single points by PySCF, in the def2-TZVPD basis with density fitting, in SMD's continuum of water at 25 °C, with SMD18's radii for Br and I and at least 2 Å for each metal. Elements past Kr have def2's scalar-relativistic core potentials, and there is no other relativity, no spin–orbit coupling and no counterpoise correction. The second continuum is C-PCM, with 1.2 times the van der Waals radii (1.32 Å for H, and at least 2.4 Å for metals) and no surface tensions. The values in a vacuum are on the same structures. There most ions with two or more negative charges don't bind their last electrons, which only the basis holds in.", "water": "With outer waters, a water molecule's chemical potential is the step from (H₂O)₁₂ to (H₂O)₁₃, by the means of about 16 searches of each. Without them, it's that of one molecule in the continuum, at 55.34 mol/L.", "properties": "Charges, spins and Wiberg's bond orders are of ωB97M-V's orbitals in SMD, in intrinsic atomic orbitals that are built on the free atoms' Hartree–Fock orbitals. The frontier levels are that calculation's too, where the lowest empty one is often a diffuse state, and the dipole is about the centre of mass.", "tests": "Of 464 species that were searched again with twice the starts, 13 came out over 14 kJ/mol lower with outer waters, which is 2.5 powers of ten in a constant, and 13 as much higher. The largest fall was 25 kJ/mol. Of 925 searches of outer waters on ions that had several, 1 ended over 25 kJ/mol above their middle one, or the lower of two. Such a stray is left out, but wouldn't be noticed in a complex with a ligand, which nearly always has only one. In 189 reactions with no outer waters, ωB97M-V/def2-QZVPPD was 2.9 kJ/mol from the main method on average (4.2% of their free energies' mean size). In 189 reactions with no outer waters, ωB97M-V by Psi4 was 0.9 kJ/mol from the main method on average (1.3% of their free energies' mean size).", "runs": "The runs below include those on rival forms, whose warnings needn't apply to the forms that are used."}, "results": [{"model": "with 12 outer waters", "equation": "[MoO₂(H₃SiO₄)(OH)(H₂O)₂] + H₄SiO₄ ⇌ [MoO₂(H₃SiO₄)₂(H₂O)₂] + H₂O", "known_error": "We found too few measured constants of this sort to check it. As a rough guide, this is the check of our binding constants. Against 553 binding constants that were measured, or follow from measured constants, ωB97M-V's values with 12 outer waters were 2.5 powers of ten off on average (50% of their mean size), with a mean error of +1.8.", "scatter": "Independent searches of one solute's outer waters scatter by about 6 kJ/mol, which here is a standard deviation of about 1.5 in the value.", "log₁₀ K of exchange": {"ωB97M-V": -0.3, "PBE0-D3(BJ)": 1.1, "r²SCAN-D4": -0.6}, "agreement": "The 3 methods differ in sign, and span 1.7. They share the structures and the model of the water, whose errors aren't in that spread."}, {"model": "with no outer waters", "equation": "[MoO₂(H₃SiO₄)(OH)(H₂O)₂] + H₄SiO₄ ⇌ [MoO₂(H₃SiO₄)₂(H₂O)₂] + H₂O", "known_error": "We found too few measured constants of this sort to check it. As a rough guide, this is the check of our binding constants. Against 553 binding constants that were measured, or follow from measured constants, ωB97M-V's values with no outer waters were 9.3 powers of ten off on average (185% of their mean size), with a mean error of +9.3.", "log₁₀ K of exchange": {"ωB97M-V": -0.3, "PBE0-D3(BJ)": -0.1, "r²SCAN-D4": -0.6, "LC-ωPBE-D3(BJ)": 0.1}, "agreement": "The 4 methods differ in sign, and span 0.7. They share the structures and the model of the water, whose errors aren't in that spread.", "in_another_continuum": {"ωB97M-V in C-PCM": 1.2}}], "free_energy's_parts_kJ_per_mol": {"ωB97M-V energy in a vacuum": -36.8, "ωB97M-V SMD solvation": 10.2, "B3LYP-D4 nuclear motion, with spin and symmetry": 28.5, "total with no outer waters": 1.9, "ωB97M-V change to the model with outer waters": -0.3, "total with 12 outer waters": 1.6}, "species": [{"species": "[MoO₂(H₃SiO₄)(OH)(H₂O)₂]", "spin": "singlet", "coordination_number": 6, "shape": "distorted octahedral", "opposite_each_other": ["H₂O and O", "H₂O and O"], "bonds_to_the_centre": [{"donor": "O of H₃SiO₄", "B3LYP-D4_lengths_Å": [1.947], "ωB97M-V_bond_orders": [0.62]}, {"donor": "O", "B3LYP-D4_lengths_Å": [1.702, 1.704], "ωB97M-V_bond_orders": [1.74, 1.73]}, {"donor": "OH", "B3LYP-D4_lengths_Å": [1.921], "ωB97M-V_bond_orders": [0.76]}, {"donor": "H₂O", "B3LYP-D4_lengths_Å": [2.39, 2.391], "ωB97M-V_bond_orders": [0.17, 0.17]}], "ωB97M-V_charges_e": {"Mo": 1.89, "H₃SiO₄": -0.42, "H₂O, on average": 0.08, "OH": -0.41, "O, on average": -0.61}, "the_ligands'_movable_protons_are_on": {"O": 3}, "most_positive_proton": {"on": "O", "ωB97M-V_charge_e": 0.433, "B3LYP-D4_bond_length_Å": 0.969}, "ωB97M-V_levels_eV": {"highest filled": -11.031, "lowest empty": 0.146}, "ωB97M-V_dipole_D": 18.24, "ωB97M-V_SMD_solvation_energy_kJ_per_mol": -185.0, "B3LYP-D4_zero_point_energy_kJ_per_mol": 307.2, "symmetry_number": 1, "searched": {"relaxations by the learned potential": 660, "constitutions ranked by DFT": 54, "forms that DFT began to relax": 12}, "other_forms": [{"form": "[MoO₂(H₃SiO₄)(OH)(H₂O)]", "spin": "singlet", "shape": "trigonal bipyramidal", "donors": {"O of H₃SiO₄": 1, "H₂O": 1, "O": 2, "OH": 1}, "the_ligands'_movable_protons_are_on": {"O": 3}, "free_energy_above_it_with_no_outer_waters_kJ_per_mol": {"ωB97M-V": -5.2, "PBE0-D3(BJ)": -9.6, "r²SCAN-D4": -1.8, "LC-ωPBE-D3(BJ)": -7.5}}, {"form": "[MoO₂(H₃SiO₄)(OH)]", "spin": "singlet", "shape": "tetrahedral", "donors": {"O of H₃SiO₄": 1, "OH": 1, "O": 2}, "the_ligands'_movable_protons_are_on": {"O": 3}, "free_energy_above_it_with_no_outer_waters_kJ_per_mol": {"ωB97M-V": -11.3, "PBE0-D3(BJ)": -17.7, "r²SCAN-D4": -3.7, "LC-ωPBE-D3(BJ)": -17.1}}], "forms_compared_with_outer_waters": {"about": "Each is from its own search, and as DFT left it. Their free energies are by ωB97M-V and the learned potential's vibrations, and are unsure by about 10 kJ/mol. ", "forms": [{"form": "[MoO₂(H₃SiO₄)(OH)(H₂O)₂]", "spin": "singlet", "shape": "octahedral", "donors": {"O of H₃SiO₄": 1, "H₂O": 2, "OH": 1, "O": 2}, "the_ligands'_movable_protons_are_on": {"O": 3}, "free_energy_kJ_per_mol": 0}, {"form": "[MoO₂(H₃SiO₄)(OH)(H₂O)]", "spin": "singlet", "shape": "trigonal bipyramidal", "donors": {"O of H₃SiO₄": 1, "OH": 1, "O": 2, "H₂O": 1}, "the_ligands'_movable_protons_are_on": {"O": 3}, "free_energy_kJ_per_mol": 25}]}, "its_clusters_with_outer_waters": [{"hydrogen_bonds_given_to_the_outer_waters": 6, "hydrogen_bonds_taken_from_them": 7, "ωB97M-V_charge_on_them_e": 0.23, "B3LYP-D4_bonds_to_the_centre_Å": {"O of H₃SiO₄": [1.946], "O": [1.713, 1.721], "OH": [1.894], "H₂O": [2.325, 2.344]}, "ωB97M-V_chemical_potential_less_that_with_no_outer_waters_kJ_per_mol": -11.0}]}, {"species": "H₄SiO₄", "spin": "singlet", "the_ligands'_movable_protons_are_on": {"O": 4}, "most_positive_proton": {"on": "O", "ωB97M-V_charge_e": 0.428, "B3LYP-D4_bond_length_Å": 0.969}, "ωB97M-V_most_negative_donor's_charge_e": -0.92, "ωB97M-V_levels_eV": {"highest filled": -11.719, "lowest empty": 0.585}, "ωB97M-V_dipole_D": 0.04, "ωB97M-V_SMD_solvation_energy_kJ_per_mol": -61.8, "B3LYP-D4_zero_point_energy_kJ_per_mol": 146.7, "symmetry_number": 2, "searched": {"relaxations by the learned potential": 176, "constitutions ranked by DFT": 1, "forms that DFT began to relax": 5}, "its_clusters_with_outer_waters": [{"hydrogen_bonds_given_to_the_outer_waters": 4, "hydrogen_bonds_taken_from_them": 5, "ωB97M-V_charge_on_them_e": 0.13, "ωB97M-V_chemical_potential_less_that_with_no_outer_waters_kJ_per_mol": 3.9}, {"hydrogen_bonds_given_to_the_outer_waters": 4, "hydrogen_bonds_taken_from_them": 5, "ωB97M-V_charge_on_them_e": 0.13, "ωB97M-V_chemical_potential_less_that_with_no_outer_waters_kJ_per_mol": 3.7}, {"hydrogen_bonds_given_to_the_outer_waters": 4, "hydrogen_bonds_taken_from_them": 5, "ωB97M-V_charge_on_them_e": 0.12, "ωB97M-V_chemical_potential_less_that_with_no_outer_waters_kJ_per_mol": 6.5}]}, {"species": "[MoO₂(H₃SiO₄)₂(H₂O)₂]", "spin": "singlet", "coordination_number": 6, "shape": "distorted octahedral", "opposite_each_other": ["H₂O and O", "H₂O and O"], "bonds_to_the_centre": [{"donor": "O of H₃SiO₄", "B3LYP-D4_lengths_Å": [1.931, 1.931], "ωB97M-V_bond_orders": [0.66, 0.66]}, {"donor": "O", "B3LYP-D4_lengths_Å": [1.701, 1.701], "ωB97M-V_bond_orders": [1.75, 1.75]}, {"donor": "H₂O", "B3LYP-D4_lengths_Å": [2.363, 2.373], "ωB97M-V_bond_orders": [0.18, 0.18]}], "ωB97M-V_charges_e": {"Mo": 1.89, "H₃SiO₄, on average": -0.4, "O, on average": -0.59, "H₂O, on average": 0.05}, "the_ligands'_movable_protons_are_on": {"O": 6}, "most_positive_proton": {"on": "O", "ωB97M-V_charge_e": 0.433, "B3LYP-D4_bond_length_Å": 0.97}, "ωB97M-V_levels_eV": {"highest filled": -10.994, "lowest empty": 0.097}, "ωB97M-V_dipole_D": 21.54, "ωB97M-V_SMD_solvation_energy_kJ_per_mol": -205.8, "B3LYP-D4_zero_point_energy_kJ_per_mol": 398.6, "symmetry_number": 2, "searched": {"relaxations by the learned potential": 924, "constitutions ranked by DFT": 48, "forms that DFT began to relax": 14}, "other_forms": [{"form": "[MoO₂(H₃SiO₄)₂(H₂O)]", "spin": "singlet", "shape": "trigonal bipyramidal", "donors": {"O of H₃SiO₄": 2, "O": 2, "H₂O": 1}, "the_ligands'_movable_protons_are_on": {"O": 6}, "free_energy_above_it_with_no_outer_waters_kJ_per_mol": {"ωB97M-V": 0.1, "PBE0-D3(BJ)": -5.0, "r²SCAN-D4": 2.9, "LC-ωPBE-D3(BJ)": -3.9}}], "B3LYP-D4_harmonic_wavenumbers_cm⁻¹": "30 48 72 87 104 113 138 144 146 157 159 184 191 205 224 226 228 233 241 245 276 285 288 297 322 330 338 344 376 386 389 406 414 468 485 487 517 550 575 753 766 768 772 781 786 807 835 881 889 890 898 912 930 938 951 986 1061 1568 1572 3549 3558 3618 3627 3801 3802 3805 3806 3811 3812", "B3LYP-D4_atoms_Å": "Mo 0.000 0.000 0.000; O -2.422 -3.123 0.212; Si -2.943 -1.666 -0.350; O -1.842 -0.574 0.081; O -2.971 -1.668 -1.995; O -4.366 -1.218 0.307; O 2.228 -1.467 -2.916; Si 2.813 -1.315 -1.386; O 1.802 -0.335 -0.606; O 2.764 -2.766 -0.612; O 4.291 -0.628 -1.340; O -0.216 1.578 -0.599; O 0.221 -2.317 0.407; O 0.296 0.250 1.656; O -0.361 -0.763 -2.218; H -2.774 -3.950 -0.151; H -3.523 -2.290 -2.493; H -5.127 -1.817 0.284; H 2.596 -2.115 -3.536; H 3.131 -3.565 -1.021; H 5.059 -1.090 -1.710; H -0.563 -2.896 0.310; H 1.011 -2.791 0.079; H -1.193 -1.228 -2.441; H 0.378 -1.177 -2.708", "its_clusters_with_outer_waters": [{"hydrogen_bonds_given_to_the_outer_waters": 6, "hydrogen_bonds_taken_from_them": 5, "ωB97M-V_charge_on_them_e": 0.34, "B3LYP-D4_bonds_to_the_centre_Å": {"O of H₃SiO₄": [1.912, 1.917], "O": [1.71, 1.711], "H₂O": [2.353, 2.384]}, "ωB97M-V_chemical_potential_less_that_with_no_outer_waters_kJ_per_mol": -15.7}], "the_first_cluster's_B3LYP-D4_atoms_Å": "Mo 0.000 0.000 0.000; O -2.805 -2.848 -0.009; Si -2.943 -1.443 -0.826; O -1.861 -0.396 -0.192; O -2.578 -1.658 -2.412; O -4.435 -0.817 -0.649; O 2.345 -1.023 -2.978; Si 2.708 -1.437 -1.441; O 1.790 -0.471 -0.501; O 2.282 -3.013 -1.247; O 4.262 -1.182 -1.034; O -0.018 1.675 -0.345; O -0.034 -2.380 0.128; O 0.159 -0.039 1.704; O -0.217 -0.322 -2.320; H -3.067 -3.711 -0.442; H -2.318 -2.558 -2.757; H -4.556 0.151 -0.888; H 2.456 -1.685 -3.720; H 2.766 -3.608 -0.598; H 4.882 -1.957 -0.875; H -0.896 -2.843 0.105; H 0.616 -2.884 -0.402; H -0.992 -0.858 -2.601; H 0.581 -0.618 -2.809; O -4.568 1.752 -1.265; H -3.676 1.980 -1.635; H -5.198 1.960 -1.972; O 4.573 0.224 1.350; H 5.464 0.034 1.682; H 4.520 -0.241 0.484; O -6.233 -1.793 1.232; H -5.605 -1.451 0.557; H -6.699 -2.515 0.785; O -1.806 -4.050 -3.315; H -2.040 -4.223 -4.240; H -0.823 -4.172 -3.256; O -3.370 -5.088 -1.315; H -2.996 -5.883 -0.904; H -2.783 -4.887 -2.084; O 2.424 -3.599 2.743; H 2.495 -2.607 2.785; H 1.473 -3.776 2.675; O -2.073 2.313 -2.265; H -1.391 2.205 -1.572; H -1.861 1.607 -2.897; O 2.589 -0.905 2.903; H 3.304 -0.508 2.349; H 1.755 -0.563 2.525; O 3.562 -4.497 0.506; H 3.162 -4.202 1.374; H 3.430 -5.456 0.454; O 0.894 -4.395 -3.181; H 1.117 -5.336 -3.112; H 1.360 -3.958 -2.427; O 5.806 -3.222 -0.427; H 5.106 -3.806 -0.050; H 6.166 -3.709 -1.184; O 2.474 -2.880 -4.878; H 2.019 -2.610 -5.691; H 1.867 -3.519 -4.437"}], "run_times": ["a search by a learned potential (OrbMol-v2, with a cheap continuum), with single points by B3LYP-D4 in C-PCM water in PySCF, 2 runs (22 to 28 atoms): 214 to 518 s each on 16 vCPUs (AMD EPYC, Intel Xeon).", "relaxation of the likeliest forms by B3LYP-D4 in C-PCM water, in PySCF, 2 runs (19 atoms): 250 to 967 s each on 8 vCPUs (AMD EPYC).", "a search by a learned potential (OrbMol-v2, with a cheap continuum), with single points and forces by B3LYP-D4 in C-PCM water in PySCF, 4 runs (22 to 28 atoms): 270 to 923 s each on 16 vCPUs (AMD EPYC, Intel Xeon).", "a search by a learned potential (OrbMol-v2, with a cheap continuum), with single points by B3LYP-D4 in C-PCM water in PySCF, 2 runs (3 to 9 atoms): 18 to 60 s each on 8 vCPUs (AMD EPYC).", "relaxation of the likeliest forms by B3LYP-D4 in C-PCM water, in PySCF, 2 runs (3 to 9 atoms): 17 to 154 s each on 4 vCPUs (AMD EPYC).", "vibrations by B3LYP-D4 in C-PCM water, in PySCF, 2 runs (3 to 9 atoms): 5 to 172 s each on 4 vCPUs (AMD EPYC).", "def2-TZVPD single points in PySCF, in four functionals in SMD water, and in ωB97M-V also in C-PCM and a vacuum, 10 runs (3 to 19 atoms): 11 to 861 s each on 4 vCPUs (AMD EPYC).", "vibrations by B3LYP-D4 in C-PCM water, in PySCF, 5 runs (13 to 25 atoms): 176 to 1,167 s each on 16 vCPUs (AMD EPYC, Intel Xeon).", "a search for forms with more bound waters by a learned potential (OrbMol-v2, with a cheap continuum), with single points by B3LYP-D4 in C-PCM water in PySCF, 2 runs (22 to 28 atoms): 57 to 155 s each on 8 vCPUs (AMD EPYC).", "a search of outer waters by a learned potential (OrbMol-v2, with a cheap continuum), 6 runs (45 to 61 atoms): 577 to 1,120 s each on 32 vCPUs (AMD EPYC, Intel Xeon).", "relaxation with outer waters by B3LYP-D4 in C-PCM water, in PySCF, 7 runs (45 to 55 atoms): 342 to 3,018 s each on 16 vCPUs (AMD EPYC, Intel Xeon).", "a search of outer waters by a learned potential (OrbMol-v2, with a cheap continuum), with a closed-shell stand-in for the centre, 3 runs (49 to 61 atoms): 933 to 2,005 s each on 32 vCPUs (AMD EPYC).", "def2-TZVPD single points in PySCF, in three functionals in SMD water, 2 runs (55 to 61 atoms): 1,120 to 1,506 s each on 32 vCPUs (AMD EPYC).", "def2-TZVPD single points in PySCF, in three functionals in SMD water, 4 runs (45 to 49 atoms): 561 to 1,266 s each on 16 vCPUs (AMD EPYC, Intel Xeon).", "vibrations with outer waters by B3LYP-D4 in C-PCM water, in PySCF, 10 runs (45 to 61 atoms): 1,294 to 3,715 s each on 32 vCPUs (AMD EPYC, Intel Xeon).", "relaxation of the likeliest forms by B3LYP-D4 in C-PCM water, in PySCF, 3 runs (25 atoms): 344 to 1,122 s each on 16 vCPUs (AMD EPYC, Intel Xeon).", "def2-TZVPD single points in PySCF, in four functionals in SMD water, and in ωB97M-V also in C-PCM and a vacuum, 9 runs (22 to 25 atoms): 648 to 1,228 s each on 8 vCPUs (AMD EPYC, Intel Xeon).", "relaxation with outer waters by B3LYP-D4 in C-PCM water, in PySCF, 2 runs (61 atoms): 1,000 to 3,082 s each on 32 vCPUs (AMD EPYC)."]}